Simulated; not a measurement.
{"formula": "Ru2CrAl", "space_group": "P4/mmm", "property": "optical response and colour of a metal", "method": {"name": "r²SCAN", "program": "dft", "known_error": "In our tests on 21 metals, its reflectance near 633 nm missed the measured one by 4 percentage points in the median, but by 19 to 28 in copper, TiN and AuAl₂, and in an earlier test by 38 in VN."}, "notes": ["The spectrum is that of independent particles, without local fields or spin–orbit coupling. The free electrons' damping isn't calculated, but taken as 0.1 eV. The transitions between bands are smeared by 0.1 eV, and their lifetimes, which would smooth peaks and dips, are left out.", "A reflectance is a flat surface's at normal incidence, and the colour is that of its mirror reflection in daylight. They and ε are means over polarisations. The film is free-standing and has that mean ε, and the sunlight is AM1.5G. The sphere is far smaller than the wavelength, and a value for a range is a mean over photon energy. The dip is the lowest clear local minimum from 390 to 750 nm, and its place is only rough.", "These are the figures of the magnetic order that is given, and can change much with that order. The plasma energy and colour can be far off if the moments are false.", "The lowest plasmon is taken as the first energy at which ε₁ rises through zero with an ε₂ under 2, or under 5 if that zero is sharp. The strongest peak of energy loss can lie far higher. Over 8 eV ε₁ often grazes zero, so the plasmon can be many eV wide, and another zero could have counted. Its energy hasn't been tested against measurement.", "The remaining notes are on the crystal's structure and ground state.", "r²SCAN can give a metal moments that are too large, or that the real one lacks, and can choose the wrong order."], "caution": "The crystal's structure or ground state is in some doubt; see the notes after the results.", "values": {"unscreened_plasma_energy_of_free_electrons_eV": 3.66, "least_unscreened_plasma_energy_over_polarisations_eV": 1.24, "polarisation_of_plasmon_and_onset": "across c", "lowest_plasmon_eV": 20.24, "interband_onset_eV": null, "reflectance_percent": {"450 nm": 57, "550 nm": 63, "633 nm": 64, "650 nm": 63}, "permittivity_at_633_nm": {"ε1": 7.7, "ε2": 46}, "dip_in_reflectance": {"wavelength_nm": 460, "reflectance_percent": 56}, "interband_ε2": {"0.5 eV": 52, "0.75 eV": 31, "1 eV": 24, "1.25 eV": 27, "1.5 eV": 29, "2 eV": 44, "3 eV": 27, "5 eV": 8.3}, "colour_CIELAB": {"L*": 83, "a*": 1, "b*": 5, "C*": 5}, "sunlight_absorbed_by_an_opaque_piece_percent": 40, "daylight_through_a_10_nm_film_percent": 12, "width_of_hyperbolic_range_eV": 0.0, "absorption_of_a_small_sphere_in_water_um2_per_um3": {"400 to 700 nm": 8.7, "700 to 1350 nm": 2.8}, "mean_interband_ε2_from_800_to_2500_nm": 31}, "structure": {"cell": {"a": 2.951, "c": 6.018}, "sites": [["Ru", "2g", 0, 0, 0.2467], ["Cr", "1c", 0.5, 0.5, 0], ["Al", "1d", 0.5, 0.5, 0.5]], "relaxed_in": "r²SCAN", "starting_structure": "a calculated one from the Open Quantum Materials Database"}, "ground_state": {"method": "r²SCAN", "program": "dft", "energy_above_hull_meV_per_atom": 0, "magnetic_order": "antiferromagnetic", "kind_of_order_is_decided_in_this_method": false}, "notes_on_the_results": {"notes": ["The free electrons' plasma energy is 3.66 eV (4.4 across c and 1.2 along c). The plasmon is given for light polarised across c, where the crystal conducts best. That polarisation's ε₁ first rises through zero at 0.92 eV, but with an ε₂ of 30 that is too damped to count as a plasmon. The lowest zero that is sharp, or has little loss, is the plasmon at 20.24 eV.", "Up to 8 eV, the mean ε₂ of the transitions between bands has a local peak of 45 at 1.9 eV. For light polarised across c, the ε₂ of the transitions between bands is already over 1 at 0.3 eV, the lowest energy that is looked at, so no onset is given. A clear window, in which it stays under 1 just above the plasmon, is looked for only where the plasmon lies under 5 eV.", "At 633 nm, depending on the polarisation, it reflects 63% across c and 66% along c, a contrast of 3 points.", "The absorption of a small sphere of it in water has no strong, clear peak between 0.5 and 5 eV, but rises to 59 μm² per μm³ by 5 eV. The sphere's plasmon needs ε₁ near −3.5 and a small ε₂.", "From 0.3 eV, the lowest energy that is looked at, to 0.92 eV, ε₁ is negative for one polarisation and positive for another, and that is the widest of several such stretches. But to count as hyperbolic it has to be larger in size than ε₂ in both, and no such range is 0.05 eV wide. Within that stretch it comes nearest at 0.30 eV, where ε is −128 + 119i across c and 38 + 51i along c.", "The remaining notes are on the crystal's structure and ground state.", "The magnetic order is undecided, since the lowest states are too close to rank with confidence."]}, "run_times": {"this_property": ["r²SCAN single point with independent-particle optics (8 atoms, 2,048 k-points, 64 empty bands, spin-polarised): 23 min on 16 vCPUs (AMD EPYC)."]}}